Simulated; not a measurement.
{"formula": "Cu3TaTeSe2S", "space_group": "Cm", "property": "dielectric response", "method": {"name": "r²SCAN perturbation theory, at 0 K", "program": "dft", "known_error": "In our tests against measurements, in r²SCAN, electronic permittivities over 5, in transition metals' compounds, were typically 16% too high (12 crystals), and static ones under 20 in those compounds were 13% off (10, mostly measured at room temperature)."}, "notes": ["Our six compounds of Cu had electronic permittivities 15 to 38% too high.", "The indices and the reflectance, at normal incidence, hold well below the gap and above the vibrations, and the polarisability is by Clausius and Mossotti's relation. A single permittivity is a mean over directions, and the single index and the reflectance follow from the mean electronic permittivity. The principal indices are listed lowest first, and the birefringence is their spread.", "Tensors have x along a and y in the plane of a and b, and a Born tensor is that of the atom at its site's listed position, with a row for each direction of the field. An element's sites are numbered in the structure's order.", "The listed frequencies are harmonic, at Γ and transverse, with each degenerate set given once. Stability away from Γ wasn't calculated.", "The static permittivity is for a cell that keeps its shape, so it leaves out any part from a piezoelectric strain.", "The values leave out spin–orbit coupling.", "The remaining notes are on the crystal's structure and ground state.", "r²SCAN puts Cu's and Ag's filled d levels too high, so such a compound's gap is typically 0.6 to 1.1 eV too narrow, and can close."], "caution": "Some of these results are doubtful; see the notes after them.", "values": {"static_permittivity": 7.16, "electronic_permittivity": 6.88, "ionic_permittivity": 0.28, "refractive_index": 2.62, "principal_refractive_indices": [2.592, 2.617, 2.662], "birefringence": 0.07, "reflectance_below_the_gap": 0.201, "electronic_polarisability_Å3_per_formula_unit": 29.3, "static_permittivity_tensor": [[7.1, 0, 0.11], [0, 7.13, 0], [0.11, 0, 7.25]], "electronic_permittivity_tensor": [[6.82, 0, 0.17], [0, 6.85, 0], [0.17, 0, 6.98]], "born_charges_e": [{"site": "Cu1", "mean": 0.31, "tensor": [[0.35, 0, -0.06], [0, 0.39, 0], [-0.08, 0, 0.18]]}, {"site": "Cu2", "mean": 0.3, "tensor": [[0.31, -0.13, -0.03], [-0.07, 0.22, -0.06], [-0.02, -0.04, 0.36]]}, {"site": "Ta", "mean": 1.74, "tensor": [[1.79, 0, -0.13], [0, 1.73, 0], [-0.13, 0, 1.7]]}, {"site": "Te", "mean": -0.36, "tensor": [[-0.78, 0, -0.57], [0, 0.09, 0], [-0.58, 0, -0.38]]}, {"site": "Se", "mean": -0.74, "tensor": [[-0.29, 0.06, 0.03], [0.05, -1.17, 0.65], [0.04, 0.66, -0.76]]}, {"site": "S", "mean": -0.8, "tensor": [[-1.4, 0, 0.75], [0, -0.31, 0], [0.74, 0, -0.7]]}], "infrared_active_frequencies_cm-1": [72, 75, 78, 115, 115, 123, 133, 137, 143, 151, 156, 163, 171, 171, 179, 222, 255, 256, 271, 282, 403], "permittivity_that_each_adds": [0.0, 0.01, 0.0, 0.0, 0.0, 0.0, 0.0, 0.01, 0.0, 0.0, 0.0, 0.0, 0.0, 0.02, 0.01, 0.02, 0.0, 0.0, 0.05, 0.07, 0.07], "other_optical_frequencies_cm-1": [], "highest_polar_longitudinal_frequency_cm-1": 410}, "structure": {"cell": {"a": 8.033, "b": 8.074, "c": 5.712, "beta": 92.48}, "sites": [["Cu", "2a", 0, 0, 0], ["Cu", "4b", 0.2443, 0.2432, 0.4933], ["Ta", "2a", 0.992, 0, 0.4983], ["Te", "2a", 0.7204, 0, 0.2189], ["Se", "4b", 0.4995, 0.2533, 0.7441], ["S", "2a", 0.2235, 0, 0.2729]], "relaxed_in": "r²SCAN", "starting_structure": "a calculated one from the Materials Project"}, "ground_state": {"method": "r²SCAN", "program": "dft", "energy_above_hull_meV_per_atom": 0, "magnetic_order": "none"}, "notes_on_the_results": {"notes": ["The k-mesh may be coarse for the vibrations. It wasn't refined further, since a small error in their forces would change the static permittivity by under 4%.", "Of the 0.28 that the ions add to the mean permittivity, 0.07 comes from the vibration at 282 cm⁻¹ (kinetic energy 57% Se and 34% Ta), 0.07 from that at 403 cm⁻¹ (86% S and 13% Ta) and 0.05 from that at 271 cm⁻¹ (59% Se and 26% Ta). The polar vibrations' mean frequency, weighted by what each adds and taken over inverse squares, is 236 cm⁻¹. That leaves out those under 115 cm⁻¹, which together add only 0.01.", "The lowest optical vibration's kinetic energy is 49% Cu, 26% Te and 24% Se, and the highest one's 86% S and 13% Ta."]}, "run_times": {"this_property": ["r²SCAN DFPT Γ-point phonons, permittivity and Born charges with their ground state (8 atoms, 96 k-points, further k-points of its own for the field's response): 45 s on 16 vCPUs (AMD EPYC)."]}}